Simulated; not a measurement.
{"material": "amorphous SiO₂/largely crystalline HfO₂ with an oxide layer of 50% Bi and 50% Rb", "family": "dipole layers between amorphous silica and largely crystalline hafnia", "design": {"dopant": "Rb", "codopant": "Bi", "share": 50}, "added_cations_1e14_per_cm2": {"Bi": 3.63, "Rb": 3.63}, "method": "Learned potentials made this structure. NEP89 quenched the two films, and PET-MAD relaxed them, and then, with every mass set to 25 u, melted the middle of the stack at 5000 K, held it at 3200 K for 4.5 ps, cooled it to 1400 K in 9 ps and then to 100 K, and relaxed it. r²SCAN at 500 eV (PAW, Γ point, dipole correction) then relaxed it for up to 12 steps, towards 0.12 eV/Å. Atoms tagged 0 stayed where the potentials put them, and those tagged 2 moved as one body. The undoped stacks' and crystalline oxides' values were calculated beforehand in the DFT code, with the same PAW files. A threshold shift is the vacuum step of a blank, which is the same stack with a layer of HfO₂, less this stack's.", "check_against_measurements": "This method missed its check: for six elements, differences between mean shifts were 0.32 V off, where 0.25 was allowed and predicting no change gives 0.44. That supports a large change's direction, and not its size. The other quantities are unchecked. No measured shift was compared for Bi. No measured shift was compared for Rb.", "limits": "There is no silicon channel, gate metal or fixed charge, and the layer was put at the interface by hand. The potentials have no explicit long-range electrostatics. PET-MAD's energies favour large dipoles more than r²SCAN's do, so it probably exaggerates differences between layers. The slab's free faces can set its gap. The melt's height is fixed by an assumed volume for each oxide, which the added thickness mostly repeats.", "note": "This is one small glass. Its step scatters from glass to glass by 0.6 to 1.2 V, depending on the layer, so only the mean of many is a prediction. A state's shares are as the DFT code divides it among the atoms, and another division would give other shares.", "zero_of_the_shifts": "The blank only adds HfO₂ to HfO₂, which should shift nothing, yet its vacuum step lies 0.26 ± 0.05 V from that of the stack with no layer, for an unknown cause. So the zero of these shifts is unsure by about that much, and those from the blank were mostly more negative than the measured ones.", "threshold_shift_of_all_cells_V": {"mean": -1.422, "standard_error": 0.084, "cells": 125, "mean_from_the_stack_with_no_layer": -1.171}, "r2SCAN": {"vacuum_step_hafnia_less_silica_eV": 0.183, "slab_gap_eV": 3.852, "highest_filled_state_shares": {"O": 0.91, "Si": 0.01, "Hf": 0.03, "Bi": 0.05, "Rb": 0.0}, "lowest_empty_state_shares": {"O": 0.45, "Si": 0.01, "Hf": 0.06, "Bi": 0.48, "Rb": 0.01}, "threshold_shift_V": -1.808, "largest_force_left_eV_per_angstrom": 0.085, "dopants": {"Bi": {"effective_coordination_number": 3.42, "oxygen_bond_angstrom": 2.174, "share_of_its_oxygens_on_Si": 0.38, "share_of_its_oxygens_on_Hf": 0.62}, "Rb": {"effective_coordination_number": 5.8, "oxygen_bond_angstrom": 2.861, "share_of_its_oxygens_on_Si": 0.65, "share_of_its_oxygens_on_Hf": 0.35}}, "Si_O_Si_bridges": 45, "oxygens_on_one_Si": 6, "O_O_bonds": 0}, "structure_from_the_learned_potentials": {"cell_angstrom": [10.5, 10.5, 30.0], "elements": "O Si O O O O O O O O O O O Si Si Si O O Si Si O O O O Si Si O Si Si O Si O Si O O O O Si O Si Si O O O Si O O O O O Si O O O O O O O Si O Si O Si O O Si Si Si Si O O O O Hf O O O Hf O O O Hf O O Hf O O Hf Hf O O Hf O O O O Hf O O O O Hf Hf O Hf O Hf Hf O Hf O O O Hf O O Hf O O Hf O O O Hf Hf O Hf O O O O Hf Hf O O Hf O O O O O Hf O O O Bi Rb O Rb O O Bi O O Rb Rb Bi O Bi O", "tags": "1001100011101111001100100000111001101100011111010110100111100001110011001211212221112211222111111221212222212112122211212211211122122112211122211111111111111111", "positions_angstrom": [[1.19, 0.332, 14.812], [8.002, 7.991, 6.336], [7.133, 3.147, 7.707], [7.898, 6.637, 9.779], [1.363, 4.42, 10.731], [8.863, 3.274, 5.799], [6.727, 7.056, 5.949], [1.797, 2.548, 8.786], [9.374, 3.019, 14.786], [4.418, 5.817, 12.828], [2.492, 6.621, 11.259], [3.029, 1.208, 6.872], [0.932, 9.544, 11.798], [7.161, 10.066, 11.764], [8.827, 3.901, 13.539], [2.921, 6.564, 12.871], [7.755, 9.486, 5.674], [6.931, 1.698, 5.45], [5.002, 4.801, 11.716], [2.554, 9.442, 12.145], [6.109, 5.636, 8.082], [7.339, 0.576, 7.81], [10.386, 2.469, 10.788], [2.779, 5.827, 8.687], [5.842, 5.8, 6.495], [6.678, 1.872, 8.577], [9.803, 2.257, 8.255], [6.895, 0.259, 6.252], [4.83, 9.135, 9.837], [2.034, 5.837, 13.947], [0.616, 3.477, 11.824], [10.271, 7.116, 8.467], [10.006, 3.238, 6.936], [2.948, 0.325, 12.931], [6.897, 2.246, 10.13], [5.298, 10.439, 6.254], [6.176, 5.403, 10.821], [6.785, 2.412, 11.761], [10.113, 4.796, 7.382], [2.876, 5.554, 7.088], [8.895, 7.682, 9.125], [6.482, 0.957, 12.373], [8.088, 3.043, 12.384], [6.166, 9.911, 10.362], [10.144, 9.94, 10.828], [2.955, 2.295, 14.864], [8.03, 8.326, 7.92], [3.853, 4.457, 10.616], [1.516, 6.285, 6.503], [8.763, 0.096, 11.4], [2.052, 1.346, 13.906], [4.183, 9.732, 8.419], [7.128, 8.848, 12.71], [0.881, 2.665, 6.287], [4.234, 6.1, 6.364], [9.537, 8.546, 10.299], [2.911, 8.2, 13.13], [3.558, 9.352, 10.859], [2.566, 5.374, 10.24], [3.01, 3.944, 6.894], [10.464, 6.344, 7.043], [6.355, 4.455, 5.68], [4.367, 0.51, 7.457], [1.443, 2.456, 12.798], [0.375, 0.287, 9.621], [6.323, 6.347, 9.532], [2.219, 2.569, 7.206], [7.271, 3.165, 6.094], [0.365, 1.891, 9.38], [5.264, 7.584, 9.616], [9.401, 7.14, 6.037], [5.075, 1.674, 8.36], [5.616, 4.67, 18.782], [9.136, 10.18, 24.122], [5.798, 9.771, 18.763], [3.29, 9.779, 17.372], [5.636, 8.716, 22.729], [9.144, 5.905, 20.43], [2.136, 0.939, 22.542], [2.137, 3.465, 22.73], [7.387, 0.974, 24.498], [7.386, 8.631, 19.373], [0.432, 8.852, 17.066], [8.96, 9.817, 18.852], [7.385, 7.598, 23.019], [3.885, 6.224, 24.49], [3.852, 7.071, 17.151], [3.843, 3.441, 19.157], [2.137, 10.182, 24.124], [3.888, 9.032, 24.55], [9.134, 0.934, 22.539], [5.59, 0.685, 20.34], [7.344, 10.066, 20.784], [2.136, 4.69, 18.871], [0.439, 3.419, 17.058], [7.467, 3.387, 17.056], [7.416, 3.321, 19.12], [3.887, 0.974, 24.494], [2.137, 8.715, 22.731], [5.589, 2.118, 18.911], [5.637, 6.191, 22.537], [2.142, 6.089, 20.383], [3.886, 2.349, 23.023], [9.136, 3.46, 22.734], [5.636, 4.933, 24.119], [7.383, 3.784, 24.549], [3.885, 7.6, 23.02], [0.431, 3.414, 19.158], [7.385, 9.032, 24.545], [4.034, 8.483, 18.748], [3.743, 10.087, 20.212], [0.388, 3.781, 24.549], [7.366, 7.327, 20.938], [5.637, 10.183, 24.122], [9.138, 8.711, 22.731], [0.384, 6.222, 24.499], [9.13, 0.72, 20.396], [3.993, 7.352, 20.767], [9.14, 6.184, 22.538], [2.181, 0.826, 20.452], [2.131, 6.188, 22.54], [3.887, 3.783, 24.548], [0.385, 2.09, 20.886], [0.171, 8.51, 19.011], [0.386, 7.594, 23.024], [0.41, 4.852, 20.652], [5.64, 5.969, 20.449], [0.563, 10.125, 20.189], [0.387, 9.031, 24.55], [7.386, 6.225, 24.49], [3.909, 2.099, 20.889], [2.136, 4.932, 24.122], [7.385, 2.347, 23.024], [0.298, 7.348, 20.864], [3.9, 4.823, 20.644], [0.387, 2.346, 23.023], [5.636, 3.466, 22.728], [5.867, 7.239, 18.804], [3.956, 3.948, 16.972], [2.189, 2.119, 18.922], [5.639, 0.94, 22.542], [9.136, 4.931, 24.122], [0.384, 0.972, 24.494], [9.168, 4.559, 18.853], [5.514, 3.349, 12.221], [2.108, 8.967, 15.885], [3.686, 1.754, 10.755], [10.142, 4.423, 12.67], [9.217, 7.246, 12.964], [7.389, 2.054, 20.831], [8.04, 5.119, 14.199], [5.335, 5.675, 16.889], [9.159, 2.068, 18.946], [9.016, 7.277, 18.907], [9.514, 0.813, 16.439], [5.377, 1.23, 16.064], [2.155, 4.085, 15.78], [2.074, 7.676, 19.061], [9.036, 4.536, 16.329], [7.368, 4.796, 20.604]]}, "structure_after_r2SCAN": {"cell_angstrom": [10.5, 10.5, 30.0], "elements": "O Si O O O O O O O O O O O Si Si Si O O Si Si O O O O Si Si O Si Si O Si O Si O O O O Si O Si Si O O O Si O O O O O Si O O O O O O O Si O Si O Si O O Si Si Si Si O O O O Hf O O O Hf O O O Hf O O Hf O O Hf Hf O O Hf O O O O Hf O O O O Hf Hf O Hf O Hf Hf O Hf O O O Hf O O Hf O O Hf O O O Hf Hf O Hf O O O O Hf Hf O O Hf O O O O O Hf O O O Bi Rb O Rb O O Bi O O Rb Rb Bi O Bi O", "tags": "1001100011101111001100100000111001101100011111010110100111100001110011001211212221112211222111111221212222212112122211212211211122122112211122211111111111111111", "positions_angstrom": [[0.903, 0.637, 14.597], [8.002, 7.991, 6.336], [7.133, 3.147, 7.707], [7.884, 6.649, 9.775], [1.244, 4.565, 10.582], [8.863, 3.274, 5.799], [6.727, 7.056, 5.949], [1.797, 2.548, 8.786], [9.314, 3.511, 14.75], [4.403, 5.88, 12.844], [2.503, 6.702, 11.245], [3.029, 1.208, 6.872], [0.935, 9.538, 11.777], [7.172, 10.086, 11.687], [8.717, 4.178, 13.404], [2.94, 6.681, 12.85], [7.755, 9.486, 5.674], [6.931, 1.698, 5.45], [4.977, 4.83, 11.749], [2.555, 9.537, 12.142], [6.109, 5.636, 8.082], [7.339, 0.576, 7.81], [10.331, 2.543, 10.75], [2.779, 5.827, 8.687], [5.842, 5.8, 6.495], [6.678, 1.872, 8.577], [9.803, 2.257, 8.255], [6.895, 0.259, 6.252], [4.834, 9.167, 9.838], [1.99, 6.002, 13.912], [0.528, 3.642, 11.711], [10.271, 7.116, 8.467], [10.006, 3.238, 6.936], [2.844, 0.463, 12.881], [6.898, 2.273, 10.124], [5.298, 10.439, 6.254], [6.11, 5.402, 10.787], [6.786, 2.434, 11.763], [10.113, 4.796, 7.382], [2.876, 5.554, 7.088], [8.895, 7.682, 9.125], [6.497, 0.958, 12.334], [8.08, 3.062, 12.405], [6.177, 9.972, 10.286], [10.156, 9.96, 10.814], [2.84, 2.453, 14.791], [8.03, 8.326, 7.92], [3.762, 4.482, 10.714], [1.516, 6.285, 6.503], [8.775, 0.132, 11.363], [1.939, 1.552, 13.801], [4.183, 9.732, 8.419], [7.142, 8.802, 12.536], [0.881, 2.665, 6.287], [4.234, 6.1, 6.364], [9.54, 8.58, 10.268], [2.967, 8.308, 13.118], [3.58, 9.44, 10.866], [2.54, 5.438, 10.242], [3.01, 3.944, 6.894], [10.464, 6.344, 7.043], [6.355, 4.455, 5.68], [4.367, 0.51, 7.457], [1.441, 2.708, 12.683], [0.403, 0.323, 9.634], [6.309, 6.366, 9.532], [2.219, 2.569, 7.206], [7.271, 3.165, 6.094], [0.363, 1.92, 9.386], [5.259, 7.612, 9.619], [9.401, 7.14, 6.037], [5.075, 1.674, 8.36], [5.23, 5.35, 18.618], [8.783, 10.866, 23.99], [5.441, 10.465, 18.643], [2.896, 10.381, 17.254], [5.283, 9.403, 22.596], [8.774, 6.586, 20.298], [1.783, 1.626, 22.41], [1.784, 4.151, 22.598], [7.034, 1.66, 24.365], [7.034, 9.313, 19.241], [0.094, 9.342, 16.931], [8.617, 10.484, 18.717], [7.032, 8.284, 22.886], [3.532, 6.91, 24.357], [3.47, 7.735, 17.025], [3.474, 4.113, 19.057], [1.784, 10.868, 23.991], [3.534, 9.718, 24.417], [8.781, 1.62, 22.406], [5.244, 1.368, 20.232], [7.001, 10.742, 20.652], [1.788, 5.354, 18.79], [0.076, 4.083, 16.998], [7.128, 4.004, 16.914], [7.069, 3.984, 18.994], [3.534, 1.66, 24.361], [1.784, 9.401, 22.599], [5.24, 2.804, 18.811], [5.284, 6.877, 22.404], [1.784, 6.757, 20.272], [3.533, 3.035, 22.89], [8.783, 4.146, 22.601], [5.283, 5.62, 23.986], [7.03, 4.47, 24.416], [3.532, 8.287, 22.888], [0.078, 4.093, 19.066], [7.032, 9.718, 24.413], [3.692, 9.155, 18.668], [3.389, 10.771, 20.072], [0.035, 4.467, 24.416], [7.006, 8.005, 20.799], [5.284, 10.869, 23.99], [8.785, 9.397, 22.598], [0.031, 6.908, 24.366], [8.788, 1.389, 20.265], [3.658, 8.041, 20.636], [8.787, 6.87, 22.405], [1.825, 1.501, 20.326], [1.778, 6.875, 22.407], [3.534, 4.47, 24.416], [0.037, 2.764, 20.754], [-0.185, 9.161, 18.897], [0.033, 8.281, 22.891], [0.036, 5.538, 20.539], [5.287, 6.652, 20.314], [0.219, 10.808, 20.028], [0.034, 9.717, 24.417], [7.033, 6.911, 24.357], [3.547, 2.781, 20.757], [1.783, 5.619, 23.989], [7.032, 3.033, 22.891], [-0.072, 8.03, 20.725], [3.563, 5.505, 20.532], [0.034, 3.032, 22.89], [5.283, 4.152, 22.595], [5.507, 7.917, 18.654], [3.545, 4.545, 16.817], [1.839, 2.783, 18.782], [5.286, 1.626, 22.409], [8.783, 5.618, 23.99], [0.031, 1.658, 24.361], [8.812, 5.243, 18.702], [5.504, 3.368, 12.22], [1.83, 9.343, 15.843], [3.709, 1.808, 10.745], [10.036, 4.62, 12.49], [9.361, 7.524, 13.162], [7.036, 2.73, 20.695], [7.824, 5.402, 13.851], [4.9, 6.286, 16.726], [8.803, 2.737, 18.822], [8.65, 7.948, 18.776], [9.275, 1.308, 16.298], [5.079, 1.765, 16.24], [1.833, 4.286, 15.547], [1.732, 8.343, 18.966], [8.744, 5.07, 16.203], [6.998, 5.467, 20.45]]}, "run_times": ["melt and quench of 2 cells with the learned potential PET-MAD, 64 runs (160 atoms): 1,852 to 6,949 s each on 4 vCPUs (AMD EPYC, Intel Xeon).", "r²SCAN relaxation, 125 runs (160 atoms): 99 to 931 s each on 16 vCPUs (AMD EPYC, Intel Xeon).", "HSE06 single point, 3 runs (160 atoms): 389 to 431 s each on 16 vCPUs (AMD EPYC)."]}